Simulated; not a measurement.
{"formula": "HgCd2Te2Se", "space_group": "Cmc2_1", "property": "orbital make-up of the electronic states", "method": {"name": "r²SCAN+rVV10, with Löwdin's projections of the states", "program": "our DFT code", "known_error": "In our tests on 61 crystals, our DFT code and VASP agreed within 0.05 eV on a centre and 1 point on a share nine times in ten, but another choice of orbitals often changes a share by 10 to 60% of itself, and typically moves a centre by 0.1 eV, or by 0.3 for an early metal's d and 0.7 for a metal's p."}, "notes": ["Our DFT code projects the states on free atoms' orbitals, made orthogonal by Löwdin's method, and our own script averages over energy, so counts and shares are approximate.", "A shell's centre is the mean energy of the middle 80% of its filled states, over all its element's atoms, and its marks are the means around their 10% and 90% points. Its count includes its share of the bonds, so a formally empty shell has one too.", "In our tests against measurement (in arXiv:1505.05245 and arXiv:2007.11150), r²SCAN put the d states of Zn and Cd 1.6 to 3.2 eV too high.", "Energies are from the valence-band top, and states are counted down to −17 eV. A shell may have gaps between its marks, so its centre is a mean and needn't be a level. Weight in a distant band can pull a mark far out, and the centre too.", "The shares of the highest filled and the lowest empty state are means over any states that are degenerate with them. Those within 0.3 eV can differ, since a flatter band nearby can outweigh that state.", "These states are calculated without spin–orbit coupling, which would split Hg 5d, Se 4p and Te 5p.", "The remaining notes are on the crystal's structure and ground state.", "Without spin–orbit coupling, a narrow gap in r²SCAN+rVV10 of a compound of Sb, Te, Hg or Tl can be too wide as well as too narrow.", "With spin–orbit coupling a gap in r²SCAN+rVV10 is usually too narrow, so it needn't be nearer the real one than the gap without."], "caution": "Some of these results are doubtful; see the notes after them.", "values": {"filled_shells": {"Hg 5d": {"electrons_per_atom": 10.0, "centre_eV": -6.61, "lower_mark_eV": -6.9, "upper_mark_eV": -5.8}, "Cd 4d": {"electrons_per_atom": 10.0, "centre_eV": -8.33, "lower_mark_eV": -8.5, "upper_mark_eV": -8.1}, "Te 5s": {"electrons_per_atom": 1.9, "centre_eV": -10.9, "lower_mark_eV": -11.3, "upper_mark_eV": -7.2}, "Te 5p": {"electrons_per_atom": 5.0, "centre_eV": -2.01, "lower_mark_eV": -4.8, "upper_mark_eV": -0.7}, "Se 4p": {"electrons_per_atom": 5.1, "centre_eV": -2.43, "lower_mark_eV": -5.6, "upper_mark_eV": -0.9}}, "shares_within_0.3_eV_of_the_valence_band_top_percent": {"Te 5p": 65, "Se 4p": 26, "Hg 5d": 4, "Cd 4d": 3, "the rest": 2}, "shares_within_0.3_eV_of_the_conduction_band_bottom_percent": {"Te 5s": 16, "Te 5p": 12, "Se 4p": 4, "the rest": 68}, "shares_of_the_highest_filled_state_percent": {"Te 5p": 63, "Se 4p": 29, "Hg 5d": 4, "Cd 4d": 3, "the rest": 1}, "shares_of_the_lowest_empty_state_percent": {"Te 5s": 19, "Te 5p": 4, "the rest": 77}}, "structure": {"cell": {"a": 13.528, "b": 7.801, "c": 7.404}, "sites": [["Hg", "4a", 0, 0.1631, 0], ["Cd", "8b", 0.158, 0.3232, 0.4751], ["Te", "8b", 0.1656, 0.3336, 0.8561], ["Se", "4a", 0, 0.1575, 0.361]], "relaxed_in": "r²SCAN+rVV10", "starting_structure": "a calculated one from the Alexandria database"}, "ground_state": {"method": "r²SCAN+rVV10", "program": "our DFT code", "energy_above_hull_meV_per_atom": 35, "magnetic_order": "none"}, "notes_on_the_results": {"notes": ["At the conduction-band bottom the band is so light that few k-points lie near it, so the shares within 0.3 eV of it may be off by 10 points.", "The rest of the states lies in shells that aren't named, such as most elements' outer s, or in no orbital, as between the atoms. At the conduction-band bottom it is so large that the named shells are a poor description. Most metals' empty p shells aren't projected on, so their neighbours' counts and shares take in part of that weight."]}, "run_times": {"this_property": ["Our DFT code, r²SCAN+rVV10 single point with density of states (12 atoms, 100 k-points, 8×8×8 k-mesh for the density of states): 60 s on 16 vCPUs (AMD EPYC)."]}}